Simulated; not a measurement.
{"formula": "Li4CrW2SbO12", "space_group": "P1", "property": "band gap", "method": {"name": "HSE06, without phonons or spin–orbit coupling, but for the values that name the coupling", "program": "dft", "known_error": "In our tests on 44 magnetic insulators of 3d metals, HSE06 missed the measured gap, mostly an edge of absorption, by 0.7 eV on average, and was usually too wide."}, "notes": ["Excitations within a partly filled d shell can absorb light far below this gap.", "That is with the moments along c, and is only an estimate, since a magnet's band edges may be other states in the two methods.", "The remaining notes are on the crystal's structure and ground state.", "r²SCAN+U can choose the wrong magnetic order, or give one to a crystal that really has none."], "values": {"band_gap_eV": 2.77, "gap_type": null, "least_direct_gap_eV": null, "band_gap_with_spin_orbit_eV": 2.74, "sizes_of_the_largest_moments_within_atomic_spheres_μB": {"Cr": 2.41}}, "structure": {"cell": {"a": 5.067, "b": 5.359, "c": 7.37, "alpha": 85.74, "beta": 89.96, "gamma": 89.98}, "sites": [["Li", "1a", 0, 0, 0], ["Li", "1a", 0.0068, 0.992, 0.4687], ["Li", "1a", 0.5011, 0.6459, 0.0646], ["Li", "1a", 0.5093, 0.5285, 0.4727], ["Cr", "1a", 0.0025, 0.5789, 0.2711], ["W", "1a", 0.0094, 0.5731, 0.771], ["W", "1a", 0.5002, 0.0898, 0.2673], ["Sb", "1a", 0.5069, 0.0804, 0.7657], ["O", "1a", 0.1219, 0.5931, 0.0133], ["O", "1a", 0.1871, 0.896, 0.7067], ["O", "1a", 0.2016, 0.2686, 0.3329], ["O", "1a", 0.3133, 0.7836, 0.3271], ["O", "1a", 0.3216, 0.4026, 0.7048], ["O", "1a", 0.3767, 0.0784, 0.0183], ["O", "1a", 0.6382, 0.0912, 0.5178], ["O", "1a", 0.6821, 0.3922, 0.2177], ["O", "1a", 0.703, 0.7744, 0.8433], ["O", "1a", 0.8035, 0.8953, 0.2164], ["O", "1a", 0.8239, 0.2723, 0.8377], ["O", "1a", 0.8861, 0.5926, 0.5313]], "relaxed_in": "r²SCAN+U (U = 1 eV on Cr and 3 eV on W)", "starting_structure": "a calculated one from the Alexandria database"}, "ground_state": {"method": "r²SCAN+U", "program": "dft", "energy_above_hull_meV_per_atom": 44, "band_gap_eV": 1.75, "band_gap_with_spin_orbit_eV": 1.72, "magnetic_order": "antiferromagnetic"}, "notes_on_the_results": {"notes": ["Whether the gap is direct is left open, since the calculated cell, of 40 atoms, is nearly 4 copies of a smaller one, whose bands it folds together.", "The gap with spin–orbit coupling is HSE06's, less the 0.03 eV that the coupling takes from the gap in r²SCAN+U on this structure."]}, "run_times": {"this_property": ["HSE06 single point (40 atoms, 16 k-points, spin-polarised): 2.1 min on 16 vCPUs (Intel Xeon)."]}}